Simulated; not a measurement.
{"formula": "MgInGaF6", "space_group": "P312", "property": "Seebeck coefficient against doping and temperature", "of": {"carriers": "electrons"}, "method": {"name": "Boltzmann equation at a constant relaxation time, on HSE06's bands with spin–orbit coupling, as our own script fitted them to its levels and r²SCAN's", "program": "The DFT code and BoltzTraP2 26.3.1", "known_error": "In our only tests with gaps over 1 eV in r²SCAN, on three oxides and TiCoSb, whose gaps reach 2.2 eV, it fell short of all 14 measured coefficients, typically by a third."}, "notes": ["BoltzTraP2 interpolated the bands from 119 k-points that symmetry leaves distinct, and misses further points near the edges by about 1 meV.", "Each mass is that of one parabolic band with as many electrons and the same conductivity or Seebeck coefficient.", "The values without an axis are for grains of all orientations side by side.", "While one sign of carrier conducts, the coefficient depends on how the relaxation time changes with energy, and not on its length. The second set of values has scattering in proportion to the density of states, which in doped crystals missed measurements by more, nearly always falling short, and sometimes had the wrong sign.", "The highest power factor is sought among the dopings of 10¹⁷ to 10²¹ per cm³ that give the coefficient the carriers' own sign, and leave the Fermi level within 0.5 eV of the gap.", "Doping only moves the Fermi level in the static crystal's bands, which is crude at 10²¹ per cm³. Phonon drag and polarons are left out, and whether the crystal can be so doped or so heated isn't calculated.", "The remaining notes are on the crystal's structure and ground state.", "The gap of a halide in r²SCAN is typically 25 to 35% too narrow, by our tests."], "values": {"net_doping_per_cm3": [1e+18, 1e+19, 1e+20, 1e+21], "seebeck_coefficient_microvolt_per_K": {"300 K": [-571, -375, -192, -60], "600 K": [-670, -472, -278, -109], "900 K": [-722, -524, -327, -144]}, "seebeck_coefficient_with_scattering_by_density_of_states_microvolt_per_K": {"300 K": [-461, -272, -128, -29], "600 K": [-594, -397, -212, -62], "900 K": [-656, -459, -265, -95]}, "seebeck_coefficient_by_axis_microvolt_per_K": {"a": {"300 K": [-575, -379, -194, -60], "600 K": [-670, -472, -278, -107], "900 K": [-720, -522, -326, -141]}, "c": {"300 K": [-563, -368, -188, -61], "600 K": [-669, -471, -278, -114], "900 K": [-725, -527, -331, -150]}}, "conductivity_over_relaxation_time_1e18_per_ohm_m_s": {"300 K": [0.038, 0.38, 3.6, 31], "600 K": [0.034, 0.34, 3.3, 29], "900 K": [0.03, 0.3, 3.0, 27]}, "conductivity_over_relaxation_time_by_axis_1e18_per_ohm_m_s": {"a": {"300 K": [0.038, 0.38, 3.7, 33], "600 K": [0.035, 0.35, 3.4, 30], "900 K": [0.031, 0.31, 3.1, 27]}, "c": {"300 K": [0.037, 0.36, 3.4, 29], "600 K": [0.031, 0.31, 3.1, 27], "900 K": [0.028, 0.28, 2.8, 25]}}, "fermi_level_above_the_conduction_band_bottom_eV": {"300 K": [-0.09, -0.03, 0.04, 0.18], "600 K": [-0.26, -0.14, -0.01, 0.17], "900 K": [-0.45, -0.27, -0.09, 0.14]}, "conductivity_mass_in_electron_masses": {"300 K": [0.74, 0.75, 0.78, 0.9], "600 K": [0.84, 0.84, 0.85, 0.96], "900 K": [0.93, 0.94, 0.95, 1.1]}, "seebeck_mass_in_electron_masses": {"300 K": [1.8, 1.8, 1.9, 2.0], "600 K": [2.0, 2.0, 2.0, 2.0], "900 K": [2.0, 2.0, 2.0, 1.9]}, "highest_power_factor_over_relaxation_time_1e10_W_per_m_K2_s": {"300 K": 15, "600 K": 37, "900 K": 56}, "doping_at_that_power_factor_per_cm3": {"300 K": 2e+20, "600 K": 5e+20, "900 K": 8e+20}, "seebeck_coefficient_at_that_power_factor_microvolt_per_K": {"300 K": -132, "600 K": -149, "900 K": -164}, "gap_of_these_bands_eV": 4.83}, "structure": {"cell": {"a": 5.213, "c": 5.99}, "sites": [["Mg", "1a", 0, 0, 0], ["In", "1d", "1/3", "2/3", 0.5], ["Ga", "1e", "2/3", "1/3", 0], ["F", "6l", 0.3464, 0.0515, 0.823]], "relaxed_in": "r²SCAN", "starting_structure": "a calculated one from the Alexandria database"}, "ground_state": {"method": "r²SCAN", "program": "dft", "energy_above_hull_meV_per_atom": 34, "magnetic_order": "none"}, "notes_on_the_results": {"notes": ["The bands are r²SCAN's, corrected by a fit to HSE06's own levels at 41 k-points. Near the edges the fit misses a point that is left out of it by about 1 meV, on average.", "The bands have a gap of 4.83 eV, against a gap of 4.14 eV in r²SCAN with spin–orbit coupling.", "Within 0.3 eV of their bottom, the conduction bands have minima at A (one valley) and at M (3 valleys, 0.02 eV higher). Valleys with a barrier of under 15 meV between them count as one."]}, "run_times": {"this_property": ["r²SCAN+SOC single point with band energies, 2 runs (9 atoms, 81 k-points): 11 s (bands at 44 k-points) and 17 s (bands at 113 k-points) on 16 vCPUs (AMD EPYC).", "r²SCAN+SOC single point with band energies, 2 runs (9 atoms, 81 k-points): 8 s (bands at 3 k-points) and 17 s (bands at 9 k-points) on 4 vCPUs (AMD EPYC).", "Gaussian-process model of a hybrid's correction to the bands, 3 runs: 1 s each on 4 vCPUs (Intel Xeon), summing to 3 s.", "HSE06+SOC single point with band energies, 2 runs (9 atoms, 48 k-points, light settings): 2.0 min (bands at 14 k-points) and 2.9 min (bands at 18 k-points) on 16 vCPUs (AMD EPYC).", "BoltzTraP2, band interpolation and Boltzmann transport (9 atoms, 6 bands, 119 irreducible k-points): 5 s on 4 vCPUs (Intel Xeon).", "BoltzTraP2, band interpolation and search for valleys (9 atoms, 6 bands, 119 irreducible k-points): 3 s on 4 vCPUs (Intel Xeon).", "Together these used 87 vCPU-minutes."]}}